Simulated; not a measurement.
{"formula": "Ta2Nb5Co6", "space_group": "R-3m", "property": "relaxed structure and formation energy", "method": {"name": "r²SCAN", "program": "dft", "known_error": "On magnetic metals in our tests, it missed measured formation enthalpies by 0.08 eV per atom and volumes by 2% on average. Its competing phases and elements may have used any of our builds. Put on one zero, their energies agreed within 0.13 meV per atom in nine of ten, but about one magnetic run in fifty ended in another state."}, "notes": ["A learned potential took the relaxation's first steps, and DFT finished it. No distortion of lower symmetry was looked for, except any that an order of spins or orbitals brings, so the crystal may be unstable against one.", "The values with spin–orbit coupling rest on a further run, with no atom moved and the spins started along c. All the others leave it out.", "The hull is built from a list of measured and predicted phases of these elements, in the same method. Most of those were relaxed by a learned potential and then loosely by DFT, which in a few left the potential's cell as it was.", "In our tests the cohesive energies of 22 transition metals missed by 0.4 eV per atom on average, and a compound carries its elements' errors in proportion.", "The states at the Fermi level are averaged over about 0.1 eV.", "A label such as Nb1 counts that element's sites, in the structure's order.", "The formation energy is relative to bcc Ta, bcc Nb and ferromagnetic fcc Co (lower in r²SCAN than its usual form).", "Our list of phases has no other structure of this formula, so none was compared.", "r²SCAN puts the magnetic metals Cr, Fe and Co too low in energy beside many of their compounds, so one that has been made can seem unstable, most of all where that element is among its competing phases. In our tests, the formation energies of CoSb, Co₂P, Zr₂Co, HfCo₂, FeGe, FeSi and Cr₃Si lay about 0.1 to 0.2 eV per atom above measured ones, but those of Pt's alloys with Cr or Fe (CrPt₃, FePt, FePt₃ and Fe₃Pt) lay about as far below.", "r²SCAN can give a metal moments that are too large, or that the real one lacks, and can choose the wrong order."], "caution": "Some of these results are doubtful; see the notes after them.", "structure": {"cell": {"a": 4.966, "c": 26.127}, "sites": [["Ta", "6c", 0, 0, 0.1655], ["Nb", "3a", 0, 0, 0], ["Nb", "6c", 0, 0, 0.3462], ["Nb", "6c", 0, 0, 0.4508], ["Co", "18h", 0.1627, 0.8373, 0.7457]], "relaxed_in": "r²SCAN", "before_relaxation": {"source": "a calculated one from the Open Quantum Materials Database", "space_group": "R-3m", "cell": {"a": 4.964, "c": 26.152}, "sites": [["Ta", "6c", 0, 0, 0.1663], ["Nb", "3a", 0, 0, 0], ["Nb", "6c", 0, 0, 0.3465], ["Nb", "6c", 0, 0, 0.4502], ["Co", "18h", 0.1628, 0.8372, 0.7457]]}}, "values": {"formation_energy_eV_per_atom": -0.105, "energy_above_hull_meV_per_atom": 39, "cohesive_energy_eV_per_atom": 5.98, "band_gap_eV": 0.0, "states_at_fermi_level_per_eV_per_atom": 0.92, "unenhanced_sommerfeld_coefficient_mJ_per_K2_per_mol_of_atoms": 2.17, "density_g_per_cm3": 10.54, "volume_Å3_per_atom": 14.31, "magnetic_order": "antiferromagnetic", "kind_of_order_is_decided_in_this_method": false, "net_moment_μB_per_formula_unit": 0.0, "formation_energy_with_spin_orbit_eV_per_atom": -0.108, "band_gap_with_spin_orbit_eV": 0.0, "states_at_fermi_level_with_spin_orbit_per_eV_per_atom": 0.93, "dimensions_of_bonding": 3, "is_polar": false, "nearest_neighbours_Å": {"Co–Co": 2.42, "Nb–Co": 2.53, "Nb–Nb": 2.57, "Ta–Co": 2.69}, "neighbours": {"Ta": "6 Co (3 at 2.69 and 3 at 2.71 Å), 3 Ta at 2.87 Å and 6 Nb (3 at 3.13 and 3 at 3.15 Å)", "Nb1": "6 Co at 2.53 Å and 6 Nb at 2.89 Å [icosahedron]", "Nb2": "7 Nb (1 at 2.73, 3 at 2.89 and 3 at 2.94 Å) and 9 Co (3 at 2.78 and 6 at 3.03 Å)", "Nb3": "2 Nb at 2.57 and 2.73 Å, 6 Co at 2.68 Å and 6 Ta (3 at 3.13 and 3 at 3.15 Å)", "Co": "4 Co (2 at 2.42 and 2 at 2.54 Å), 6 Nb at 2.53 to 3.03 Å and 2 Ta at 2.69 and 2.71 Å [icosahedron]"}, "lowest_mixture_of_other_formulas": [{"formula": "NbCo", "space_group": "Pm-3m", "share_of_atoms": 0.462, "formation_energy_eV_per_atom": -0.127, "structure_is_from": "the Materials Project"}, {"formula": "TaCo", "space_group": "Pm-3m", "share_of_atoms": 0.308, "formation_energy_eV_per_atom": -0.207, "structure_is_from": "the Materials Project"}, {"formula": "Nb2Co", "space_group": "I4/mcm", "share_of_atoms": 0.231, "formation_energy_eV_per_atom": -0.094, "structure_is_by_analogy": true}], "energy_above_that_mixture_meV_per_atom": 39}, "notes_on_the_results": {"notes": ["The relaxed crystal is itself among the listed phases, one from OQMD.", "The magnetic order is undecided, since the lowest states are too close to rank with confidence.", "In its magnetic order, a distortion strains the crystal by up to 1.5% and shifts atoms by up to 0.01 Å, which is averaged out in the structure that is given."]}, "run_times": {"relaxation_and_ground_state": ["The learned potential PET-OMat, first guess at the structure, which DFT may not use (13 atoms): 6 s on 4 vCPUs (AMD EPYC).", "r²SCAN single point, 7 runs (13 atoms): from 11 s (196 k-points, light settings) to 84 s (196 k-points, spin-polarised, light settings) on 4 vCPUs (Intel Xeon), summing to 4.5 min.", "r²SCAN single point, 13 runs (spin-polarised): from 10 s to 1.7 min (both of those: 13 atoms, 196 k-points, light settings) on 16 vCPUs, summing to 8.2 min.", "r²SCAN relaxation, 5 runs (13 atoms): from 15 s (256 k-points, 7 steps) to 2.1 min (256 k-points, spin-polarised, 9 steps) on 16 vCPUs, summing to 5.6 min.", "r²SCAN single point (13 atoms, 196 k-points, spin-polarised, light settings): 12 min on 16 vCPUs (Intel Xeon).", "r²SCAN single point (13 atoms, 50 k-points, spin-polarised): 2.6 min on 4 vCPUs (Intel Xeon).", "r²SCAN single point with band energies (13 atoms, 500 k-points, bands at 339 k-points, spin-polarised): 2.5 min on 16 vCPUs (Intel Xeon).", "r²SCAN single point with density of states (13 atoms, 108 k-points, 864-point k-mesh for the density of states, spin-polarised): 26 s on 16 vCPUs (AMD EPYC).", "r²SCAN+SOC single point with density of states (13 atoms, 108 k-points, 864-point k-mesh for the density of states): 2.0 min on 16 vCPUs (AMD EPYC).", "Together these used 8.6 vCPU-hours."]}}